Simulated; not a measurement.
{"formula": "SrAlSiN3", "space_group": "P2_1", "property": "elastic stiffness", "method": {"name": "r²SCAN, from the stresses under strains of about 1% with the atoms relaxed, at 0 K", "program": "dft", "known_error": "In our tests of r²SCAN on semiconductors and insulators without moments, the bulk modulus was typically 6% from the measured one (167 crystals), and the shear modulus 4%, mostly too high (57)."}, "notes": ["The constants are the independent ones, in Voigt's notation, with x along a and y in the plane of a and b.", "The first three moduli are a polycrystal's, as Hill's means of Reuss's and Voigt's bounds, and they give the sound speeds and the Debye temperature. The hydrostatic bulk modulus is a single crystal's, in the limit of zero pressure. The minimum conductivity is Cahill's estimate of what vibrations alone would carry in the same solid fully disordered, at high temperature, and isn't the crystal's.", "An elastically stable crystal can still have unstable vibrations.", "The remaining notes are on the crystal's structure and ground state.", "The gap in r²SCAN is typically 20 to 30% too narrow, by our tests."], "values": {"bulk_modulus_GPa": 172, "shear_modulus_GPa": 102, "young_modulus_GPa": 255, "poisson_ratio": 0.25, "elastically_stable": true, "elastic_constants_GPa": {"C11": 310, "C12": 70.1, "C13": 128, "C22": 372, "C23": 89.9, "C33": 289, "C44": 94.6, "C55": 112, "C66": 98.2, "C15": -36.1, "C25": 27.7, "C35": 18.9, "C46": 16.9}, "density_g_per_cm3": 4.18, "hydrostatic_bulk_modulus_GPa": 172, "bulk_modulus_bounds_GPa": [172, 172], "shear_modulus_bounds_GPa": [97.4, 106], "universal_anisotropy_index": 0.46, "bulk_over_shear_modulus": 1.68, "young_moduli_along_x_y_z_GPa": [230, 333, 218], "linear_compressibilities_along_x_y_z_per_TPa": [1.95, 1.84, 2.04], "longitudinal_sound_speed_km_per_s": 8.57, "transverse_sound_speed_km_per_s": 4.94, "mean_sound_speed_km_per_s": 5.48, "debye_temperature_K": 708, "minimum_lattice_thermal_conductivity_W_per_m_K": 1.9}, "measured": ["Measured on SrAlSiN3 (orthorhombic, Cmc21): density 4.145 g/cm³ (calculated from X-ray cell)."], "structure": {"cell": {"a": 5.692, "b": 5.16, "c": 5.725, "beta": 119.35}, "sites": [["Sr", "2a", 0.1835, 0, 0.1891], ["Al", "2a", 0.4737, 0.982, 0.8266], ["Si", "2a", 0.1708, 0.4875, 0.5277], ["N", "2a", 0.1386, 0.1572, 0.6033], ["N", "2a", 0.2831, 0.5005, 0.2996], ["N", "2a", 0.3825, 0.6331, 0.8354]], "relaxed_in": "r²SCAN", "starting_structure": "a calculated one from the Materials Project"}, "ground_state": {"method": "r²SCAN", "program": "dft", "energy_above_hull_meV_per_atom": 6, "magnetic_order": "none"}, "run_times": {"this_property": ["r²SCAN relaxation in a fixed cell for the elastic constants, 9 runs (12 atoms, 120 k-points): from 11 s (2 steps) to 39 s (5 steps) on 4 vCPUs, summing to 4.6 min."]}}